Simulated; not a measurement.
{"film": "amorphous In–Zn oxide (In:Zn = 1:2)", "defect": "an oxygen vacancy", "method": "Plane-wave PAW DFT in VASP 6.6.1, with the potentials In_d, Ga_d_GW, Zn, O and H, at 450 eV, in a periodic amorphous cell of about 72 metal atoms, made self-consistent at the one k-point (¼, ¼, ¼). Each run begins with a rough one in PBEsol, which in a charged cell gives a BRMIX warning, as it starts from neutral atoms. Every run is a single point at a structure that r²SCAN relaxed in our DFT code, in a cell that a learned potential had quenched. A defect's structure is a minimum from a search about one site. It needn't be the lowest there, nor its charge the stable one. The cell has one defect for about 100 O, and a uniform background cancels any charge. Its O are matched to the perfect film's by the least movement, which also names any vacant site, and a distance from the defect is from the nearest of that site and its H. r²SCAN and LAK are meta-GGAs, and HSE06 is a screened hybrid. A quadrupole coupling, as NMR sees it, is C_Q = eQV_zz/h, where V_zz is the largest principal value in size of the electric field gradient at the nucleus, with the atoms at rest and no spin. η is that tensor's asymmetry, from 0 to 1, and near 1 the sign of C_Q means little. Q is 2.85783 for ²H, −25.58 for ¹⁷O, 772 for ¹¹⁵In, 107 for ⁷¹Ga and 122 for ⁶⁷Zn, in mb (Pyykkö, Mol. Phys. 116, 1328, 2018), the last good to 8%. The cores are frozen, so their polarisation is left out. The atoms described are any H, any hydroxyl's O, the nearest metal to any H on metal and, where electrons are trapped, the nearby metal or pair of metals whose spheres gain most s electrons in r²SCAN. Beside an H, those must also match the metals that hold the electrons in our DFT code. If that leaves no O or no metal, the most changed one is added, which is that within 4 Å whose 1s level the defect moves most, up or down. In, Ga and Zn count as bonded to O within 2.65, 2.35 and 2.5 Å, and to H within 2.45, 2.2 and 2.25, and H to O within 1.3.", "film's_making": "The film is modelled by 7 cubic, periodic and stoichiometric cells of 156 atoms, with no surface and no hydrogen of their own. A learned potential cooled each from a melt, at 10 K/ps from 1,900 to 700 K, at no pressure. 1 more of this film's cells was dropped for beginning to crystallise. r²SCAN relaxed the cells to zero pressure, though a cube keeps a shear stress of about 1 GPa, and aged them: it put a vacancy (neutral, and +2) or a proton at each O, or a hydride beside each metal atom, relaxed, undid that and relaxed again, and kept any form that was over 0.04 eV lower with no O–O or metal–metal bond. A wider search can still find lower ones. A sputtered or ALD film isn't made so, and its structure may differ.", "known_errors": "Against PySCF's r²SCAN with all electrons in 11 small molecules, the gradients at In, Ga and Zn were on average 10 to 12% too small with the usual potentials, and 2 to 4% with semicore ones, which free the next s and p shells. With either they were about 4% too small at O, and 3% too large at H. In four cells of amorphous InGaZnO₄, semicore potentials raised In's by 10%, Ga's by 9% and Zn's by 4%. No value here is corrected for that. In five defects' cells with the usual potentials, a cutoff of 600 eV or four k-points moved an element's in r²SCAN by under 1% on average. No larger cell was tried, and no second code has repeated a film.", "lab_check": "Against seven measured couplings of Zn, Ga and O in crystalline oxides and hydroxides, r²SCAN's median miss was 20%, which misses our bar of 15%, LAK's 20% and HSE06's 18%. r²SCAN's were 20 to 26% too small at three Ga, 43% at the one Zn, and up to 17% too large at three O. With semicore potentials, which we tried afterwards, its median miss was 18%. We found none at In or H, or in a film.", "series": "Quadrupole couplings: oxygen vacancies in amorphous In–Zn oxide (In:Zn = 1:2)", "cell": {"name": "cell 4, site 88, from a later search", "atoms_with_no_defect": "In24 Zn48 O84", "side_Å": 12.48, "film's_density_g/cm³": 6.17}, "charge": "+2", "metals_about_the_vacant_site_in_the_perfect_film": "In2Zn2", "atoms_within_4_Å_of_the_defect_or_described_below,_by_their_numbers_in_this_cell,_xyz_in_Å": "the vacant site: 0.00 0.00 0.00; Zn 61: 0.50 -2.15 -0.24; O 127: -1.39 -1.76 0.25; In 6: -2.26 -0.12 1.16; In 10: 2.50 0.21 0.48; O 142: 1.95 0.62 -1.59; Zn 37: 0.34 0.04 -2.66; O 113: 2.10 -1.77 0.84; O 76: -0.35 1.92 -2.18; O 109: 1.60 0.77 2.42; O 131: -1.49 1.46 2.19; Zn 66: -2.36 -1.38 -1.47; O 144: -3.00 0.32 -0.77; O 151: 0.98 -2.22 -2.07; Zn 62: -2.16 1.93 -1.46; In 18: 1.56 2.72 -1.22; O 126: -1.28 -0.94 -3.02; O 122: 0.32 3.44 0.31; In 3: -0.16 0.62 3.56; Zn 30: -1.34 3.18 1.45; O 134: 2.96 2.31 0.44; O 107: 0.15 -3.87 0.70; O 112: -1.42 -1.07 3.51", "nuclei": [{"nucleus": "¹⁷O of atom 127", "is": "the most changed O within 4 Å", "neighbours_(and_how_many_O_each_metal_has)": "Zn at 2.00 Å (4 O), Zn at 2.01 Å (4 O), Zn at 2.06 Å (4 O), In at 2.06 Å (4 O)", "from_the_defect_Å": 2.26, "in_the_perfect_film": "Zn at 1.92 Å (4 O), Zn at 1.94 Å (4 O), In at 2.09 Å (5 O), Zn at 2.10 Å (5 O)", "moved_from_there_Å": 0.48, "in_the_perfect_film_in_r²SCAN": {"C_Q_MHz": 2.23, "η": 0.62}, "C_Q_MHz": {"r²SCAN": -1.65, "LAK": 1.46, "HSE06": -1.83}, "η": {"r²SCAN": 0.86, "LAK": 0.99, "HSE06": 0.77}}, {"nucleus": "⁶⁷Zn of atom 61", "is": "the most changed metal within 4 Å", "neighbours": "O at 1.89, 1.96, 1.99 and 2.00 Å; nearest metal Zn at 2.92 Å", "from_the_defect_Å": 2.22, "in_the_perfect_film": "O at 1.95, 2.00, 2.03, 2.10 and 2.18 Å; nearest metal Zn at 2.93 Å", "moved_from_there_Å": 0.27, "in_the_perfect_film_in_r²SCAN": {"C_Q_MHz": 17.5, "η": 0.54}, "C_Q_MHz": {"r²SCAN": 22.2, "LAK": 22.8, "HSE06": 22.5}, "η": {"r²SCAN": 0.57, "LAK": 0.56, "HSE06": 0.58}}], "other_atoms_within_4_Å": {"columns": "the atom (and its neighbours), its distance from the defect in Å, C_Q in MHz in the perfect film in r²SCAN, the same here in r²SCAN, LAK and HSE06, and η here in r²SCAN", "rows": ["In 6 (4 O, was 5 O) 2.54 301 253 250 265 0.66", "In 10 (5 O, was 6 O) 2.55 -154 -254 -251 -269 0.85", "O 142 (In2Zn2) 2.60 -2.38 -2.59 -2.49 -2.69 0.64", "Zn 37 (5 O, was 4 O) 2.68 -26.2 -22.3 -22.7 -23.1 0.74", "O 113 (In2Zn2) 2.87 4.92 5.34 4.93 5.60 0.13", "O 76 (In2Zn2) 2.93 2.08 1.78 1.75 1.84 0.53", "O 109 (In2Zn2) 3.01 -3.27 -3.67 -3.39 -3.96 0.90", "O 131 (In2Zn) 3.02 2.66 4.38 3.97 4.65 0.46", "Zn 66 (4 O) 3.10 18.9 16.9 17.1 17.2 0.95", "O 144 (InZn3) 3.12 2.88 2.15 2.05 2.24 0.76", "O 151 (In2Zn2, was In2Zn) 3.19 3.03 2.74 2.60 2.84 0.93", "Zn 62 (4 O) 3.24 -14.1 -11.3 -11.6 -11.8 0.75", "In 18 (5 O) 3.36 -149 -138 -138 -148 0.84", "O 126 (InZn3) 3.41 -1.40 -1.14 -1.12 -1.20 0.78", "O 122 (In2Zn2) 3.47 -3.95 -3.85 -3.61 -4.07 0.33", "In 3 (5 O) 3.61 -74 -77 -76 -82 0.52", "Zn 30 (4 O) 3.74 -18.3 17.0 17.3 17.4 0.74", "O 134 (In3Zn) 3.78 2.05 -1.56 -1.49 -1.60 0.61", "O 107 (InZn3) 3.93 -2.20 2.91 2.81 2.99 0.71", "O 112 (In2Zn) 3.94 3.10 3.36 3.10 3.57 0.14"]}, "run_times": ["r²SCAN ground state, with core levels and field gradients, in VASP, 2 runs (155 to 156 atoms): 675 to 713 s each on 16 vCPUs (AMD EPYC).", "LAK ground state, with core levels and field gradients, in VASP (155 atoms): 781 s on 16 vCPUs (AMD EPYC).", "HSE06 ground state, with core levels and field gradients, in VASP (155 atoms): 2,510 s on 16 vCPUs (AMD EPYC)."]}